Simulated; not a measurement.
{"formula": "CuMgVO4", "space_group": "Cmcm", "property": "dielectric response", "method": {"name": "r²SCAN perturbation theory, at 0 K", "program": "dft"}, "notes": ["In our tests on crystals that have gaps under 1.5 eV and no Pb or Bi, the electronic permittivity was up to 40% off.", "Our six compounds of Cu had electronic permittivities 15 to 38% too high.", "The indices and the reflectance, at normal incidence, hold well below the gap and above the vibrations, and the polarisability is by Clausius and Mossotti's relation. A single permittivity is a mean over directions, and the single index and the reflectance follow from the mean electronic permittivity. The principal indices are listed lowest first, and the birefringence is their spread.", "Tensors have x along a and y in the plane of a and b, and a Born tensor is that of the atom at its site's listed position, with a row for each direction of the field. An element's sites are numbered in the structure's order.", "The listed frequencies are harmonic, at Γ and transverse, with each degenerate set given once. Stability away from Γ wasn't calculated.", "The remaining notes are on the crystal's structure and ground state.", "r²SCAN binds monovalent Cu in oxides too weakly against divalent Cu and the metal, by about 0.1 eV for each Cu atom in our test against measurement. So it makes Cu₂O unstable against CuO and Cu, though the real one is stable.", "r²SCAN puts Cu's and Ag's filled d levels too high, so such a compound's gap is typically 0.8 to 1.5 eV too narrow, and can close."], "caution": "Some of these results are doubtful; see the notes after them.", "structure": {"cell": {"a": 5.7, "b": 8.624, "c": 6.246}, "sites": [["Cu", "4c", 0, 0.3362, 0.25], ["Mg", "4a", 0, 0, 0], ["V", "4c", 0, 0.6436, 0.25], ["O", "8f", 0, 0.2412, 0.5299], ["O", "8g", 0.2479, 0.0231, 0.25]], "relaxed_in": "r²SCAN", "starting_structure": "a calculated one from the Materials Project"}, "values": {"static_permittivity": 12.3, "electronic_permittivity": 5.44, "ionic_permittivity": 6.85, "refractive_index": 2.33, "principal_refractive_indices": [2.018, 2.169, 2.748], "birefringence": 0.73, "reflectance_below_the_gap": 0.16, "electronic_polarisability_Å3_per_formula_unit": 10.9, "static_permittivity_tensor": [[16.5, 0, 0], [0, 9.56, 0], [0, 0, 10.9]], "electronic_permittivity_tensor": [[4.07, 0, 0], [0, 4.7, 0], [0, 0, 7.55]], "born_charges_e": [{"site": "Cu", "mean": 0.56, "tensor": [[0.88, 0, 0], [0, 0.66, 0], [0, 0, 0.15]]}, {"site": "Mg", "mean": 2.59, "tensor": [[2.9, 0, 0], [0, 2.73, 0.5], [0, -0.6, 2.13]]}, {"site": "V", "mean": 3.84, "tensor": [[3.44, 0, 0], [0, 3.63, 0], [0, 0, 4.45]]}, {"site": "O1", "mean": -1.7, "tensor": [[-0.99, 0, 0], [0, -1.79, -0.79], [0, -1.68, -2.3]]}, {"site": "O2", "mean": -1.8, "tensor": [[-2.62, -0.56, 0], [-0.41, -1.72, 0], [0, 0, -1.06]]}], "infrared_active_frequencies_cm-1": [56, 114, 124, 240, 242, 293, 297, 317, 328, 368, 386, 408, 422, 473, 700, 736, 820, 849], "permittivity_that_each_adds": [2.07, 0.19, 0.01, 0.24, 0.08, 0.76, 0.26, 0.67, 0.85, 0.01, 0.3, 0.21, 0.01, 0.15, 0.39, 0.06, 0.45, 0.16], "other_optical_frequencies_cm-1": [59, 78, 87, 180, 208, 210, 213, 244, 245, 262, 353, 379, 382, 385, 389, 410, 458, 679, 744, 844, 853], "highest_polar_longitudinal_frequency_cm-1": 903}, "ground_state": {"method": "r²SCAN", "program": "dft", "energy_above_hull_meV_per_atom": 19, "magnetic_order": "none"}, "notes_on_the_results": {"notes": ["The k-mesh may be coarse for the vibrations. It wasn't refined further, since a small error in their forces would change the static permittivity by under 4%.", "Of the 6.85 that the ions add to the mean permittivity, 2.07 comes from the vibration at 56 cm⁻¹ (kinetic energy 68% Cu, 16% O and 14% V), 0.85 from that at 328 cm⁻¹ (82% Mg and 13% O) and 0.76 from that at 293 cm⁻¹ (77% O and 13% V). The polar vibrations' mean frequency, weighted by what each adds and taken over inverse squares, is 99 cm⁻¹.", "The lowest optical vibration's kinetic energy is 68% Cu, 16% O and 14% V, and the highest one's 68% O and 32% V.", "The structure's symmetry forbids piezoelectricity."], "on_the_method": {"known_error": "In our tests against measurements, in r²SCAN, electronic permittivities over 5, in transition metals' compounds, were typically 16% too high (12 crystals), and static ones under 20 in those compounds were 13% off (10, mostly measured at room temperature)."}}, "run_times": {"this_property": ["r²SCAN DFPT Γ-point phonons, permittivity and Born charges with their ground state (14 atoms, 128 k-points, further k-points of its own for the field's response): 36 s on 16 vCPUs (AMD EPYC)."]}}